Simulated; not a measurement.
{"formula": "TiAu", "space_group": "P4/nmm", "property": "relaxed structure and ground state", "method": {"name": "optB88-vdW", "program": "VASP 6.6.1", "in_general": "The crystal is relaxed with density functional theory in VASP, a plane-wave PAW code, using optB88-vdW, a nonlocal van der Waals functional, with spin. DFT starts from a learned potential's guess (PET-MAD or PET-OMat) where that lies near the starting structure, and from the starting structure too where the guess goes far. A few collinear magnetic orders are tried wherever a moment survives, and the relaxation keeps the starting symmetry unless such an order lowers it. All this is at 0 K, for perfectly ordered crystals, without zero-point energy, spin–orbit coupling or a Hubbard U. VASP gives the energies, forces and stresses, and our own optimiser moves the atoms and the cell, with the stress corrected for the finite cutoff."}, "structure": {"origin_choice": 2, "cell": {"a": 3.346, "c": 6.096}, "sites": [["Ti", "2c", 0.25, 0.25, 0.1342], ["Au", "2c", 0.25, 0.25, 0.6422]], "relaxed_in": "optB88-vdW", "starting_structure": "a calculated one from the Materials Project", "before_relaxation": {"space_group": "P4/nmm", "origin_choice": 2, "cell": {"a": 3.322, "c": 6.103}, "sites": [["Ti", "2c", 0.25, 0.25, 0.1355], ["Au", "2c", 0.25, 0.25, 0.6397]]}}, "values": {"volume_Å3_per_atom": 17.06, "density_g_per_cm3": 11.92, "formation_energy_eV_per_atom": -0.464, "band_gap_eV": 0.0, "magnetic_order": "none"}, "notes_on_the_results": {"notes": ["Relaxed TiAu: space group P4/nmm, 4 atoms in the primitive cell, 17.06 Å³ per atom, 11.92 g/cm³", "Neighbours: Ti has 6 Au (4 at 2.73, 1 at 3.00 and 1 at 3.10 Å) and 8 Ti (4 at 2.88 and 4 at 3.35 Å). Au has 6 Ti (4 at 2.73, 1 at 3.00 and 1 at 3.10 Å) and 4 Au at 2.93 Å.", "Formation energy: −0.464 eV per atom, from hcp Ti (space group P6_3/mmc) and fcc Au (space group Fm-3m).", "Magnetism: no moments. No lower state came from starting with parallel spins.", "Band gap (optB88-vdW): none, so it is a metal. The density of states at the Fermi level, averaged over about 0.1 eV, is 0.52 per eV per atom."]}, "run_times": {"this_calculation": ["VASP, optB88-vdW single point, 3 runs (4 atoms, light settings): from 22 s (64 k-points, spin-polarised) to 38 s (384 k-points, spin-polarised) on 16 vCPUs (Intel Xeon), summing to 83 s.", "The learned potential PET-OMat, finite-difference Hessian to precondition DFT's relaxation, 2 runs (4 atoms): 10 s each on 4 vCPUs (AMD EPYC).", "VASP, optB88-vdW relaxation, 2 runs (4 atoms): 98 s (294 k-points, 4 steps) and 2.8 min (1,452 k-points, 3 steps) on 16 vCPUs (AMD EPYC).", "VASP, optB88-vdW single point with band energies (4 atoms, 648 k-points, bands at 165 k-points): 95 s on 16 vCPUs (AMD EPYC).", "Together these used 2.0 vCPU-hours."]}}